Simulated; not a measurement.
{"formula": "KLi2ScI6", "space_group": "R3", "property": "Bader charges", "method": {"name": "r²SCAN+rVV10, with Bader's analysis of the density", "program": "our DFT code", "known_error": "In our tests on over 100 crystals, our DFT code's and VASP's mean charges of an element differed by 0.01 e in the median, and by about 0.3 e at most, in perchlorates, where our DFT code's match a calculation with all the electrons."}, "notes": ["A Bader charge is not an oxidation state: in a salt it's usually smaller, and in an alloy it also counts how the atoms share the space.", "Our own script averages the atoms' charges, and gives any maximum of the density on a bond between two like atoms of a non-metal or metalloid to those atoms.", "The values leave out spin–orbit coupling.", "The remaining notes are on the crystal's structure and ground state.", "The gap of a halide in r²SCAN+rVV10 is typically 25 to 35% too narrow, by our tests.", "With spin–orbit coupling a gap in r²SCAN+rVV10 is usually too narrow, so it needn't be nearer the real one than the gap without."], "structure": {"cell": {"a": 7.604, "c": 21.109}, "sites": [["K", "3a", 0, 0, 0], ["Li", "3a", 0, 0, 0.1871], ["Li", "3a", 0, 0, 0.6966], ["Sc", "3a", 0, 0, 0.5131], ["I", "9b", 0.005, 0.3469, 0.1072], ["I", "9b", 0.0649, 0.7215, 0.2642]], "relaxed_in": "r²SCAN+rVV10", "starting_structure": "a calculated one from the Alexandria database"}, "values": {"mean_charges_e": {"K": 0.82, "Li": 0.91, "Sc": 1.83, "I": -0.74}, "mean_basin_volumes_Å3": {"K": 21.6, "Li": 4.4, "Sc": 11.5, "I": 51.3}}, "ground_state": {"method": "r²SCAN+rVV10", "program": "our DFT code", "energy_above_hull_meV_per_atom": 42, "magnetic_order": "none"}, "run_times": {"this_property": ["Our DFT code, r²SCAN+rVV10 single point with Bader charges (10 atoms, 5×5×5 k-mesh): 57 s on 4 vCPUs (Intel Xeon)."]}}